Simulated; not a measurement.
{"formula": "Ta2NbTe6", "space_group": "C2/m", "property": "relaxed structure and formation energy", "method": {"name": "r²SCAN+rVV10", "program": "dft", "known_error": "On layered crystals in our tests, it missed measured formation enthalpies by 0.08 eV per atom and volumes by 1.9% on average. Its competing phases and elements may have used one too. Put on one zero, their energies agreed within 0.13 meV per atom in nine of ten, but about one magnetic run in fifty ended in another state."}, "notes": ["A learned potential took the relaxation's first steps, and DFT finished it. No distortion of lower symmetry was looked for, except any that an order of spins or orbitals brings, so the crystal may be unstable against one.", "The values with spin–orbit coupling rest on a further run, with no atom moved. All the others leave it out.", "The hull is built from a list of measured and predicted phases of these elements, in the same method. Most of those were relaxed by a learned potential and then loosely by DFT, which in a few left the potential's cell as it was.", "In our tests the cohesive energies of 22 transition metals missed by 0.4 eV per atom on average, and a compound carries its elements' errors in proportion.", "The states at the Fermi level are averaged over about 0.1 eV.", "A label such as Te1 counts that element's sites, in the structure's order.", "The formation energy is relative to bcc Ta, bcc Nb and trigonal Te."], "values": {"formation_energy_eV_per_atom": -0.474, "energy_above_hull_meV_per_atom": 0, "cohesive_energy_eV_per_atom": 4.75, "band_gap_eV": 0.0, "states_at_fermi_level_per_eV_per_atom": 0.36, "unenhanced_sommerfeld_coefficient_mJ_per_K2_per_mol_of_atoms": 0.84, "density_g_per_cm3": 8.42, "volume_Å3_per_atom": 26.76, "magnetic_order": "none", "formation_energy_with_spin_orbit_eV_per_atom": -0.473, "band_gap_with_spin_orbit_eV": 0.0, "states_at_fermi_level_with_spin_orbit_per_eV_per_atom": 0.35, "dimensions_of_bonding": 2, "is_polar": false, "nearest_neighbours_Å": {"Ta–Te": 2.67, "Nb–Te": 2.83}, "neighbours": {"Ta": "6 Te at 2.67 to 2.91 Å, 2 Nb at 3.34 Å and 2 Ta at 3.68 Å [TaTe₆ octahedron, angles 76 to 110°]", "Nb": "6 Te (4 at 2.83 and 2 at 2.88 Å) and 4 Ta at 3.34 Å [NbTe₆ octahedron, angles 78 to 102°]", "Te1": "2 Ta at 2.74 Å and 1 Nb at 2.88 Å", "Te2": "3 Ta (2 at 2.83 and 1 at 2.91 Å)", "Te3": "1 Ta at 2.67 Å and 2 Nb at 2.83 Å"}, "shortest_distances_of_other_pairs_Å": {"Nb–Nb": 3.68}, "lowest_mixture_of_other_formulas": [{"formula": "TaTe2", "space_group": "C2/m", "share_of_atoms": 0.5, "formation_energy_eV_per_atom": -0.428, "structure_is_from": "the Materials Project"}, {"formula": "TaNb2Te6", "space_group": "Cm", "share_of_atoms": 0.5, "formation_energy_eV_per_atom": -0.511, "structure_is_by_analogy": true}], "energy_above_that_mixture_meV_per_atom": -5}, "structure": {"cell": {"a": 14.806, "b": 3.68, "c": 9.479, "beta": 111.16}, "sites": [["Ta", "4i", 0.3607, 0, 0.7092], ["Nb", "2a", 0, 0, 0], ["Te", "4i", 0.0059, 0, 0.3066], ["Te", "4i", 0.2953, 0, 0.3802], ["Te", "4i", 0.3515, 0, 0.9849]], "relaxed_in": "r²SCAN+rVV10", "before_relaxation": {"source": "a calculated one, made by putting other elements into a structure from the Materials Project or the Crystallography Open Database and relaxing it with the learned potential PET-OMat", "space_group": "C2/m", "cell": {"a": 15.384, "b": 3.664, "c": 9.599, "beta": 112.73}, "sites": [["Ta", "4i", 0.3614, 0, 0.7106], ["Nb", "2a", 0, 0, 0], ["Te", "4i", 0.0093, 0, 0.3072], ["Te", "4i", 0.2933, 0, 0.3791], ["Te", "4i", 0.3546, 0, 0.9865]]}}, "notes_on_the_results": {"notes": ["Through its 6 Te, Ta shares edges with 4 Ta and 2 Nb. Through its 6 Te, Nb shares edges with 4 Ta and 2 Nb.", "The strongest bonds, judged by their lengths, form layers, and the shortest contact between those is Te–Te at 3.62 Å.", "Another structure of this formula, one from Alexandria in space group C2/m too but with its atoms arranged differently, lies 12 meV per atom above the crystal.", "No lower state came from starting with parallel or opposed spins."]}, "run_times": {"relaxation_and_ground_state": ["The learned potential PET-MAD, first guess at the structure, which DFT may not use (9 atoms): 12 s on 4 vCPUs (AMD EPYC).", "r²SCAN+rVV10 single point, 11 runs: from 9 s (9 atoms, 144 k-points, light settings) to 77 s (18 atoms, 72 k-points, spin-polarised, light settings) on 4 vCPUs, summing to 5.6 min.", "r²SCAN+rVV10 relaxation (9 atoms, 144 k-points, 8 steps): 14 s on 16 vCPUs (AMD EPYC).", "r²SCAN+rVV10 relaxation (9 atoms, 441 k-points, 5 steps): 83 s on 4 vCPUs (Intel Xeon Platinum 8488C).", "r²SCAN+rVV10 single point with band energies (9 atoms, 225 k-points, bands at 268 k-points): 50 s on 4 vCPUs (Intel Xeon Platinum 8259CL).", "r²SCAN+rVV10 single point with density of states (9 atoms, 96 k-points, 768-point k-mesh for the density of states): 9 s on 16 vCPUs (AMD EPYC).", "r²SCAN+rVV10+SOC single point with density of states (9 atoms, 96 k-points, 768-point k-mesh for the density of states): 4 s on one H100 GPU.", "Together these used 38 vCPU-minutes and 4 s of an H100."]}}